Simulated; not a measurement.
{"formula": "Ce3Ga3Ge2O10S3", "space_group": "C2", "property": "a calculation that gave no result", "of": "the f ion's valence, multiplet and levels, and the gap that they leave", "method": {"name": "the Hubbard-I limit, starting from the crystal as relaxed in r²SCAN", "program": "Elk 10.2.4", "in_general": "All-electron PBEsol holds the f electrons in the core. Half an electron more or fewer gives the energy to gain or lose one. The free ion's multiplets are added, scaled to the lanthanides' measured spectra and ionisation energies (NIST). Mixing, crystal field and relaxation are left out. The loss energy is within 0.4 eV of EuO's and Ce₂O₃'s measured gaps, the gain energy 1 eV under Eu₂O₃'s (arXiv:1203.6771, cond-mat/0503667). Elk gives the crystal's levels, Quantum ESPRESSO 7.5 the free ion's level and orbital, and TRIQS its multiplets. Our own scripts integrate the orbital's repulsion, add these up and choose the valence.", "caveats": ["The starting structure is from Yan et al., Dalton Transactions, 2025, doi:10.1039/d5dt01100k."]}, "notes": ["Its times may leave out other runs that it had begun."], "structure": {"cell": {"a": 22.955, "b": 10.11, "c": 14.842, "beta": 130.25}, "sites": [["Ce", "4c", 0.0085, 0, 0.1332], ["Ce", "4c", 0.0139, 0.0047, 0.639], ["Ce", "4c", 0.1777, 0.4421, 0.8019], ["Ce", "4c", 0.1798, 0.4254, 0.3051], ["Ce", "4c", 0.1895, 0.4665, 0.5643], ["Ce", "4c", 0.1928, 0.4664, 0.0674], ["Ga", "2a", 0, 0.4446, 0], ["Ga", "2b", 0, 0.4416, 0.5], ["Ga", "4c", 0.0003, 0.4436, 0.2487], ["Ga", "4c", 0.0938, 0.7283, 0.5925], ["Ga", "4c", 0.0941, 0.7288, 0.3429], ["Ga", "4c", 0.0955, 0.7275, 0.0964], ["Ga", "4c", 0.0952, 0.7277, 0.8473], ["Ge", "4c", 0.1658, 0.1326, 0.4107], ["Ge", "4c", 0.1667, 0.1334, 0.6713], ["Ge", "4c", 0.1666, 0.1352, 0.1737], ["Ge", "4c", 0.1669, 0.1355, 0.9094], ["O", "2a", 0, 0.8078, 0], ["O", "2b", 0, 0.8125, 0.5], ["O", "4c", 0.0009, 0.8102, 0.7522], ["O", "4c", 0.0781, 0.0579, 0.3414], ["O", "4c", 0.0794, 0.0607, 0.5579], ["O", "4c", 0.0805, 0.0567, 0.068], ["O", "4c", 0.0815, 0.0588, 0.8514], ["O", "4c", 0.0873, 0.5451, 0.5848], ["O", "4c", 0.0878, 0.545, 0.8411], ["O", "4c", 0.0888, 0.5447, 0.0901], ["O", "4c", 0.0886, 0.5454, 0.3371], ["O", "4c", 0.163, 0.1106, 0.7867], ["O", "4c", 0.1704, 0.2991, 0.4438], ["O", "4c", 0.1718, 0.1554, 0.2977], ["O", "4c", 0.1716, 0.3013, 0.1498], ["O", "4c", 0.1731, 0.3026, 0.661], ["O", "4c", 0.1729, 0.3041, 0.9336], ["O", "4c", 0.2461, 0.0367, 0.512], ["O", "4c", 0.248, 0.0419, 0.7281], ["O", "4c", 0.2478, 0.0428, 0.233], ["O", "4c", 0.2485, 0.0455, 0.0157], ["S", "4c", 0.0081, 0.3158, 0.1323], ["S", "4c", 0.0097, 0.3175, 0.6356], ["S", "4c", 0.1537, 0.8087, 0.2788], ["S", "4c", 0.1552, 0.7939, 0.7801], ["S", "4c", 0.16, 0.7824, 0.5341], ["S", "4c", 0.1638, 0.7797, 0.0399]], "relaxed_in": "r²SCAN", "starting_structure": "a measured one, from a paper's table"}, "notes_on_the_results": {"notes": ["It stopped with an error."]}, "run_times": {"this_calculation": ["Elk, PBEsol all-electron ground state with f electrons in the core, unfinished (84 atoms): 4.6 h on 32 vCPUs (Intel Xeon)."]}}